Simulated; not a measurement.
{"material": "amorphous SiO₂/largely crystalline HfO₂ with an oxide layer of 50% Ga and 50% Sc", "family": "dipole layers between amorphous silica and largely crystalline hafnia", "design": {"dopant": "Ga", "codopant": "Sc", "share": 50}, "added_cations_1e14_per_cm2": {"Ga": 3.63, "Sc": 3.63}, "method": "Learned potentials made this structure. NEP89 quenched the two films, and PET-MAD relaxed them, and then, with every mass set to 25 u, melted the middle of the stack at 5000 K, held it at 3200 K for 4.5 ps, cooled it to 1400 K in 9 ps and then to 100 K, and relaxed it. r²SCAN at 500 eV (PAW, Γ point, dipole correction) then relaxed it for up to 12 steps, towards 0.12 eV/Å. Atoms tagged 0 stayed where the potentials put them, and those tagged 2 moved as one body. The undoped stacks' and crystalline oxides' values were calculated beforehand in the DFT code, with the same PAW files. A threshold shift is the vacuum step of a blank, which is the same stack with a layer of HfO₂, less this stack's.", "check_against_measurements": "This method missed its check: for six elements, differences between mean shifts were 0.32 V off, where 0.25 was allowed and predicting no change gives 0.44. That supports a large change's direction, and not its size. The other quantities are unchecked. No measured shift was compared for Ga. Measured with Sc alone, in other stacks: −0.05 V for a whole film of its oxide, with fixed charge taken out (Adachi et al., ECS Transactions 11(4), 157, 2007).", "limits": "There is no silicon channel, gate metal or fixed charge, and the layer was put at the interface by hand. The potentials have no explicit long-range electrostatics. PET-MAD's energies favour large dipoles more than r²SCAN's do, so it probably exaggerates differences between layers. The slab's free faces can set its gap. The melt's height is fixed by an assumed volume for each oxide, which the added thickness mostly repeats.", "note": "This is one small glass. Its step scatters from glass to glass by 0.6 to 1.2 V, depending on the layer, so only the mean of many is a prediction. A state's shares are as the DFT code divides it among the atoms, and another division would give other shares.", "zero_of_the_shifts": "The blank only adds HfO₂ to HfO₂, which should shift nothing, yet its vacuum step lies 0.26 ± 0.05 V from that of the stack with no layer, for an unknown cause. So the zero of these shifts is unsure by about that much, and those from the blank were mostly more negative than the measured ones. This layer's mean shift is negative from the blank and positive from the stack with no layer, so the calculation doesn't show which way it moves a threshold.", "threshold_shift_of_all_cells_V": {"mean": -0.052, "standard_error": 0.061, "cells": 126, "mean_from_the_stack_with_no_layer": 0.207}, "r2SCAN": {"vacuum_step_hafnia_less_silica_eV": -1.645, "slab_gap_eV": 3.903, "highest_filled_state_shares": {"O": 0.95, "Si": 0.0, "Hf": 0.02, "Ga": 0.01, "Sc": 0.02}, "lowest_empty_state_shares": {"O": 0.49, "Si": 0.02, "Hf": 0.26, "Ga": 0.15, "Sc": 0.08}, "threshold_shift_V": 0.06, "largest_force_left_eV_per_angstrom": 0.113, "dopants": {"Ga": {"effective_coordination_number": 3.92, "oxygen_bond_angstrom": 1.871, "share_of_its_oxygens_on_Si": 0.44, "share_of_its_oxygens_on_Hf": 0.5}, "Sc": {"effective_coordination_number": 4.03, "oxygen_bond_angstrom": 2.036, "share_of_its_oxygens_on_Si": 0.65, "share_of_its_oxygens_on_Hf": 0.35}}, "Si_O_Si_bridges": 40, "oxygens_on_one_Si": 16, "O_O_bonds": 0}, "structure_from_the_learned_potentials": {"cell_angstrom": [10.5, 10.5, 29.0], "elements": "O O Si O O O O Si O O O Si O O O Si O Si Si O O O O O O O Si O Si Si O O O Si O O Si O Si O Si O O O O Si O O Si O Si O O O O Si O O Si O O Si Si O O Si Si O Si Si O O O Hf O Hf O Hf Hf Hf Hf Hf O O O O O Hf O O O O O O O Hf O Hf O Hf O Hf O O Hf O Hf O Hf O O O Hf O O O O Hf O O O O O Hf O Hf Hf O O O Hf O Hf O O O O Hf O Hf O O O O Ga O Ga O O Sc Sc O O Ga O O Ga O O O O O Sc Sc", "tags": "01110110011110011111010011011001010100000110011000001100011110110000110111122212122222121112121122212221112212111122212212121121121111112222212111111111111111111111", "positions_angstrom": [[8.967, 6.445, 8.478], [10.153, 9.263, 13.182], [2.01, 4.46, 12.266], [4.743, 6.787, 10.112], [9.405, 0.626, 8.364], [9.525, 6.676, 14.402], [9.124, 4.951, 10.546], [9.169, 3.607, 6.609], [5.308, 5.463, 5.65], [6.337, 4.486, 10.896], [7.355, 8.622, 13.679], [7.3, 10.227, 14.183], [3.116, 7.972, 11.939], [7.286, 8.563, 8.241], [1.901, 3.538, 7.891], [0.326, 0.111, 12.623], [7.972, 0.455, 10.394], [2.054, 4.36, 9.289], [9.42, 10.457, 9.836], [2.655, 9.626, 9.978], [4.008, 9.13, 7.73], [6.058, 1.826, 11.283], [6.119, 5.39, 8.082], [0.86, 5.498, 9.151], [4.439, 10.275, 11.699], [5.566, 9.363, 18.088], [3.455, 10.267, 8.726], [5.901, 0.255, 14.772], [2.983, 9.544, 11.57], [6.698, 5.622, 6.531], [3.082, 10.198, 5.568], [10.409, 0.42, 11.042], [2.336, 0.606, 7.902], [7.6, 1.465, 11.583], [7.866, 4.524, 6.184], [7.739, 0.702, 12.967], [9.377, 0.523, 6.737], [7.292, 7.122, 6.175], [1.704, 3.716, 6.288], [3.676, 7.601, 5.435], [1.979, 0.696, 6.307], [1.934, 10.314, 12.499], [5.434, 7.02, 12.705], [3.804, 6.419, 7.615], [4.608, 0.813, 9.248], [1.961, 6.968, 15.985], [0.708, 2.841, 16.001], [8.884, 2.026, 6.284], [8.414, 7.812, 9.152], [9.402, 3.874, 8.194], [4.685, 5.792, 8.806], [0.396, 0.261, 6.159], [1.677, 3.84, 10.8], [3.441, 5.373, 12.042], [2.661, 4.949, 5.725], [9.754, 5.168, 9.099], [0.123, 4.007, 5.926], [0.698, 5.254, 12.798], [7.862, 4.45, 11.4], [3.67, 4.626, 9.355], [7.713, 7.486, 10.595], [7.172, 8.71, 6.607], [10.407, 5.385, 14.227], [3.713, 2.342, 11.322], [8.358, 9.813, 6.238], [4.127, 9.036, 6.114], [3.829, 6.07, 6.032], [2.122, 2.226, 5.731], [4.2, 6.812, 11.655], [4.648, 1.155, 10.847], [5.762, 9.239, 5.941], [9.594, 8.873, 9.514], [0.806, 8.161, 15.924], [0.447, 8.312, 18.208], [7.176, 6.881, 19.258], [3.932, 9.41, 22.03], [0.431, 5.529, 23.51], [2.179, 1.574, 23.134], [5.673, 5.582, 19.473], [7.428, 4.166, 22.041], [7.477, 3.126, 17.994], [2.181, 6.826, 23.139], [9.17, 5.576, 21.559], [7.432, 7.974, 23.565], [9.168, 0.326, 21.547], [0.43, 7.972, 23.561], [3.939, 9.702, 19.999], [0.43, 4.163, 22.036], [9.202, 4.309, 17.954], [4.043, 6.85, 19.111], [6.996, 8.171, 16.212], [5.683, 8.296, 21.75], [1.845, 6.785, 17.617], [2.179, 5.575, 21.555], [5.709, 4.296, 17.942], [0.494, 3.039, 18.146], [7.428, 2.721, 23.563], [7.43, 9.412, 22.031], [9.177, 3.05, 21.747], [9.185, 5.75, 19.377], [9.179, 8.296, 21.747], [0.429, 9.411, 22.032], [7.425, 0.279, 23.505], [0.457, 4.405, 19.831], [7.572, 8.437, 18.017], [0.492, 6.921, 19.705], [9.176, 1.575, 23.133], [5.678, 3.049, 21.749], [2.164, 5.686, 19.366], [5.682, 5.578, 21.557], [7.485, 1.69, 19.415], [3.813, 3.018, 15.995], [9.492, 2.022, 15.283], [0.424, 9.659, 19.858], [3.932, 0.276, 23.504], [2.182, 3.046, 21.744], [0.43, 2.719, 23.556], [9.211, 0.509, 19.358], [5.677, 0.326, 21.545], [3.931, 7.971, 23.561], [7.456, 4.402, 19.871], [2.18, 8.296, 21.747], [8.566, 0.011, 15.217], [5.682, 6.825, 23.143], [2.202, 1.785, 17.938], [3.914, 3.021, 18.118], [5.678, 1.572, 23.134], [10.494, 1.328, 13.673], [3.888, 4.394, 19.879], [0.422, 0.279, 23.503], [5.72, 0.477, 19.364], [9.39, 4.086, 14.504], [2.205, 0.471, 19.445], [7.488, 9.698, 19.832], [4.039, 1.639, 19.613], [0.375, 1.669, 19.641], [7.427, 5.529, 23.521], [9.179, 6.826, 23.143], [3.927, 2.718, 23.563], [3.93, 4.163, 22.038], [2.177, 0.324, 21.551], [5.672, 1.775, 17.581], [3.93, 5.528, 23.513], [2.215, 4.278, 17.907], [7.262, 7.275, 12.305], [2.315, 9.382, 18.09], [3.941, 8.571, 18.51], [5.978, 3.326, 13.77], [3.485, 7.201, 15.543], [4.966, 3.656, 12.082], [5.604, 7.354, 15.03], [9.253, 7.135, 17.885], [6.418, 5.71, 15.252], [2.234, 3.582, 15.273], [8.305, 2.909, 11.768], [1.292, 5.506, 15.288], [7.394, 4.458, 14.431], [2.518, 3.505, 13.467], [9.294, 9.622, 17.865], [9.325, 1.807, 17.493], [7.547, 2.889, 15.832], [7.827, 5.451, 12.734], [5.61, 2.11, 15.415], [9.552, 8.563, 14.86]]}, "structure_after_r2SCAN": {"cell_angstrom": [10.5, 10.5, 29.0], "elements": "O O Si O O O O Si O O O Si O O O Si O Si Si O O O O O O O Si O Si Si O O O Si O O Si O Si O Si O O O O Si O O Si O Si O O O O Si O O Si O O Si Si O O Si Si O Si Si O O O Hf O Hf O Hf Hf Hf Hf Hf O O O O O Hf O O O O O O O Hf O Hf O Hf O Hf O O Hf O Hf O Hf O O O Hf O O O O Hf O O O O O Hf O Hf Hf O O O Hf O Hf O O O O Hf O Hf O O O O Ga O Ga O O Sc Sc O O Ga O O Ga O O O O O Sc Sc", "tags": "01110110011110011111010011011001010100000110011000001100011110110000110111122212122222121112121122212221112212111122212212121121121111112222212111111111111111111111", "positions_angstrom": [[8.967, 6.445, 8.478], [10.311, 9.096, 13.077], [2.149, 4.312, 12.206], [4.819, 6.755, 10.117], [9.405, 0.626, 8.364], [9.712, 6.472, 14.349], [9.174, 4.928, 10.555], [9.169, 3.607, 6.609], [5.308, 5.463, 5.65], [6.422, 4.377, 10.889], [7.556, 8.479, 13.491], [7.497, 10.01, 14.102], [3.247, 7.875, 11.96], [7.286, 8.563, 8.241], [1.901, 3.538, 7.891], [0.484, -0.061, 12.509], [8.109, 0.286, 10.479], [2.058, 4.358, 9.271], [9.524, 10.386, 9.797], [2.73, 9.552, 9.982], [4.008, 9.13, 7.73], [6.173, 1.715, 11.24], [6.119, 5.39, 8.082], [0.86, 5.498, 9.151], [4.583, 10.164, 11.655], [5.898, 8.904, 17.83], [3.455, 10.267, 8.726], [6.07, -0.101, 14.724], [3.127, 9.434, 11.551], [6.698, 5.622, 6.531], [3.082, 10.198, 5.568], [10.61, 0.287, 10.932], [2.336, 0.606, 7.902], [7.702, 1.36, 11.587], [7.866, 4.524, 6.184], [7.832, 0.69, 13.028], [9.377, 0.523, 6.737], [7.292, 7.122, 6.175], [1.704, 3.716, 6.288], [3.676, 7.601, 5.435], [1.979, 0.696, 6.307], [2.099, 10.201, 12.5], [5.563, 6.846, 12.7], [3.804, 6.419, 7.615], [4.608, 0.813, 9.248], [2.237, 6.706, 15.79], [0.954, 2.528, 15.829], [8.884, 2.026, 6.284], [8.414, 7.812, 9.152], [9.402, 3.874, 8.194], [4.685, 5.792, 8.806], [0.396, 0.261, 6.159], [1.757, 3.727, 10.745], [3.546, 5.271, 11.995], [2.661, 4.949, 5.725], [9.754, 5.168, 9.099], [0.123, 4.007, 5.926], [0.824, 5.081, 12.719], [7.945, 4.324, 11.379], [3.668, 4.636, 9.341], [7.724, 7.474, 10.569], [7.172, 8.71, 6.607], [10.586, 5.181, 14.165], [3.822, 2.243, 11.362], [8.358, 9.813, 6.238], [4.127, 9.036, 6.114], [3.829, 6.07, 6.032], [2.122, 2.226, 5.731], [4.311, 6.707, 11.662], [4.746, 1.071, 10.84], [5.762, 9.239, 5.941], [9.654, 8.815, 9.438], [1.089, 7.892, 15.766], [0.773, 7.934, 18.0], [7.513, 6.444, 18.987], [4.277, 8.987, 21.781], [0.775, 5.106, 23.261], [2.524, 1.151, 22.884], [5.991, 5.187, 19.231], [7.772, 3.743, 21.791], [7.78, 2.731, 17.844], [2.525, 6.403, 22.889], [9.515, 5.153, 21.309], [7.777, 7.551, 23.315], [9.513, -0.097, 21.298], [0.775, 7.549, 23.311], [4.282, 9.271, 19.746], [0.774, 3.74, 21.786], [9.514, 3.927, 17.739], [4.375, 6.443, 18.866], [7.508, 7.921, 15.933], [6.028, 7.873, 21.5], [2.182, 6.447, 17.411], [2.524, 5.152, 21.305], [6.017, 3.887, 17.73], [0.8, 2.646, 17.95], [7.772, 2.298, 23.313], [7.774, 8.989, 21.781], [9.521, 2.627, 21.497], [9.516, 5.354, 19.142], [9.524, 7.873, 21.497], [0.774, 8.988, 21.782], [7.769, -0.144, 23.255], [0.802, 3.998, 19.592], [7.937, 8.035, 17.791], [0.828, 6.514, 19.489], [9.52, 1.152, 22.883], [6.023, 2.626, 21.499], [2.491, 5.298, 19.116], [6.026, 5.155, 21.307], [7.784, 1.258, 19.226], [4.076, 2.66, 15.819], [9.689, 1.782, 15.128], [0.753, 9.256, 19.625], [4.276, -0.147, 23.254], [2.526, 2.624, 21.494], [0.775, 2.296, 23.306], [9.529, 0.114, 19.119], [6.022, -0.096, 21.295], [4.275, 7.548, 23.311], [7.778, 3.984, 19.64], [2.525, 7.873, 21.497], [8.776, -0.204, 15.109], [6.026, 6.402, 22.894], [2.513, 1.412, 17.737], [4.228, 2.619, 17.931], [6.023, 1.149, 22.884], [10.632, 1.181, 13.502], [4.204, 3.982, 19.635], [0.767, -0.144, 23.254], [6.032, 0.045, 19.113], [9.573, 3.889, 14.444], [2.531, 0.07, 19.212], [7.826, 9.272, 19.578], [4.356, 1.213, 19.406], [0.692, 1.255, 19.426], [7.772, 5.106, 23.271], [9.524, 6.404, 22.893], [4.272, 2.296, 23.313], [4.275, 3.74, 21.788], [2.522, -0.099, 21.301], [5.963, 1.374, 17.399], [4.275, 5.106, 23.263], [2.525, 3.91, 17.63], [7.396, 7.09, 12.249], [2.647, 9.012, 17.856], [4.252, 8.158, 18.242], [6.175, 3.135, 13.708], [3.757, 6.985, 15.366], [5.073, 3.551, 12.106], [5.859, 7.186, 14.923], [9.602, 6.743, 17.672], [6.565, 5.503, 15.213], [2.485, 3.326, 15.204], [8.438, 2.793, 11.683], [1.512, 5.272, 15.163], [7.57, 4.258, 14.409], [2.729, 3.388, 13.4], [9.637, 9.242, 17.606], [9.599, 1.444, 17.328], [7.77, 2.616, 15.699], [7.933, 5.297, 12.729], [5.848, 1.795, 15.26], [9.753, 8.358, 14.787]]}, "run_times": ["melt and quench of 2 cells with the learned potential PET-MAD, 64 runs (164 atoms): 2,582 to 6,351 s each on 4 vCPUs (AMD EPYC, Intel Xeon).", "r²SCAN relaxation, 127 runs (164 atoms): 113 to 1,102 s each on 16 vCPUs (AMD EPYC, Intel Xeon).", "HSE06 single point, 4 runs (164 atoms): 692 to 893 s each on 16 vCPUs (AMD EPYC, Intel Xeon)."]}